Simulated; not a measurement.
{"formula": "Fe2PdO5", "space_group": "C2/c", "property": "magnetic ordering temperature, exchange couplings and magnons", "method": {"name": "r²SCAN linear response, with a classical Monte Carlo", "program": "The DFT code and UppASD 6.0.2"}, "notes": ["The spins are turned slightly, with all the electrons free to relax, and the energy is mapped on E = −Σ J e·e over pairs of unit vectors, so a positive J favours parallel spins.", "The magnons are from linear spin-wave theory without anisotropy.", "The response leaves out the U with which the crystal was relaxed.", "The Curie–Weiss temperature is much rougher than an ordering temperature, and can have the wrong sign where couplings compete.", "A coupling's neighbours are the number of such pairs that an atom of its first site has, on average.", "With the same couplings, quantum spins S would have mean-field and Curie–Weiss temperatures (S + 1)/S times as large as these classical ones.", "The remaining notes are on the crystal's structure and ground state.", "In our tests on oxides, the gap in r²SCAN with a U missed measured ones by 0.5 eV on average, and was about as often too wide as too narrow.", "r²SCAN+U can choose the wrong magnetic order, or give one to a crystal that really has none."], "values": {"neel_temperature_K": 412, "mean_field_temperature_K": 763, "curie_weiss_temperature_K": -904, "model_keeps_the_order": true, "magnon_bandwidth_meV": 90, "fastest_magnon_speed_km_per_s": 28, "slowest_magnon_speed_km_per_s": 7.9, "mean_spins_with_what_they_induce_μB": {"Fe": 4.75}, "chief_couplings": [{"pair": "Fe–Fe", "distance_Å": 2.9, "neighbours": 1, "spins": "parallel", "J_meV": -8.0}, {"pair": "Fe–Fe", "distance_Å": 3.39, "neighbours": 2, "spins": "opposed", "J_meV": -62.4}, {"pair": "Fe–Fe", "distance_Å": 3.39, "neighbours": 1, "spins": "opposed", "J_meV": -12.1}, {"pair": "Fe–Fe", "distance_Å": 3.5, "neighbours": 2, "spins": "opposed", "J_meV": -34.5}, {"pair": "Fe–Fe", "distance_Å": 4.39, "neighbours": 1, "spins": "parallel", "J_meV": -3.2}, {"pair": "Fe–Fe", "distance_Å": 5.59, "neighbours": 2, "spins": "parallel", "J_meV": -2.4}, {"pair": "Fe–Fe", "distance_Å": 6.99, "neighbours": 1, "spins": "opposed", "J_meV": -5.7}, {"pair": "Fe–Fe", "distance_Å": 6.99, "neighbours": 2, "spins": "parallel", "J_meV": -0.1}, {"pair": "Fe–Fe", "distance_Å": 7.39, "neighbours": 1, "spins": "opposed", "J_meV": -3.7}]}, "structure": {"cell": {"a": 10.196, "b": 5.107, "c": 6.991, "beta": 111.29}, "sites": [["Fe", "8f", 0.1363, 0.4888, 0.2291], ["Pd", "4a", 0, 0, 0], ["O", "4e", 0, 0.8035, 0.25], ["O", "8f", 0.0824, 0.3408, 0.4529], ["O", "8f", 0.1876, 0.1559, 0.151]], "relaxed_in": "r²SCAN+U (U = 2.5 eV on Fe)", "starting_structure": "a calculated one from the Open Quantum Materials Database"}, "ground_state": {"method": "r²SCAN+U", "program": "dft", "energy_above_hull_meV_per_atom": 4, "magnetic_order": "antiferromagnetic"}, "notes_on_the_results": {"notes": ["In this calculation it is an insulator.", "All of one atom's couplings add up to: Fe +197 meV. In such a sum each counts as positive where it favours this order. The model fades them out between 7 and 14 Å, and each sum is of the faded ones, though the chief couplings are given whole. In the model, parallel spins lie 215 meV per spin above this order, with the structure held.", "In the model this order is stable against every small turn, so no spiral, canting or other order lies lower.", "The response is on a k-mesh of 96 points, with a smearing of 0.05 eV.", "For Cr, Mn, Fe and Ni, r²SCAN's couplings are usually too strong (judging by Alaei et al., arXiv:2504.15764). Classical spins order too low, which partly hides that in the temperature."]}, "run_times": {"this_property": ["r²SCAN single point (32 atoms, 50 k-points, spin-polarised, light settings): 17 s on 16 vCPUs (AMD EPYC).", "r²SCAN single point with exchange couplings (32 atoms, 96 k-points, spin-polarised): 4.7 min on 16 vCPUs (Intel Xeon).", "UppASD, classical Heisenberg Monte Carlo temperature scan with the model's ground state and spin waves (8 spins and 1,076 couplings per cell, supercells of some thousands of spins): 3.6 min on 2 vCPUs (AMD EPYC).", "Together these used 86 vCPU-minutes."]}}